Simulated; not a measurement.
{"formula": "K5BrCl4", "space_group": "R-3m", "property": "refractive index and optical absorption", "method": {"name": "r²SCAN+rVV10 by independent particles, moved to HSE06's gap, without excitons, local fields, phonons or spin–orbit coupling", "program": "dft", "known_error": "In our tests on 54 crystals with direct gaps over 1.2 eV, it missed the refractive index measured below the gap by 3% on average, while Abbe numbers were about a quarter too high, and absorption near the edge was often only half the measured."}, "notes": ["The onsets rest on HSE06's gap, which is too narrow in such halides, and leave out excitons, which lower a real edge and so take back part of that error. In our tests on five, that gap lay from 1.5 eV under the measured edge of absorption to 0.3 above it.", "The remaining notes are on the crystal's structure and ground state.", "The gap of a halide in r²SCAN+rVV10 is typically 25 to 35% too narrow, by our tests."], "caution": "Some of these results are doubtful; see the notes after them.", "values": {"refractive_index_at_long_wavelengths": 1.56, "electronic_permittivity": 2.44, "refractive_index_at_589_nm": 1.58, "birefringence_at_long_wavelengths": 0.001, "birefringence_at_589_nm": 0.001, "abbe_number": 47, "onset_of_direct_absorption_at_1_per_μm_eV": 6.02, "onset_above_band_gap_eV": 0.13, "onset_of_direct_absorption_at_10_per_μm_eV": 7.07, "direct_absorption_at_589_nm_per_μm": 0, "efficiency_of_an_ideal_solar_cell_0.5_μm_thick_by_direct_absorption_percent": 0.0}, "structure": {"cell": {"a": 4.45, "c": 54.54}, "sites": [["K", "3a", 0, 0, 0], ["K", "6c", 0, 0, 0.2027], ["K", "6c", 0, 0, 0.3986], ["Br", "3b", 0, 0, 0.5], ["Cl", "6c", 0, 0, 0.098], ["Cl", "6c", 0, 0, 0.3007]], "relaxed_in": "r²SCAN+rVV10", "starting_structure": "a calculated one from the Materials Project"}, "ground_state": {"method": "r²SCAN+rVV10", "program": "dft", "energy_above_hull_meV_per_atom": 2, "magnetic_order": "none"}, "notes_on_the_results": {"notes": ["Every transition is moved up by 0.68 eV, which makes the least direct gap 5.89 eV, as in HSE06. That is also its band gap.", "The transition across r²SCAN+rVV10's least direct gap, at Γ, is allowed: its Kane energy 2|p|²/m is 1.50 eV, as a mean over polarisations (2.3 across c and 0.00 along c). That is summed over the 2 transitions within about 0.03 eV of the lowest.", "Some polarisation reaches 1 per μm at 5.95 eV, and at 6.28 eV all of them do, a spread of 0.33 eV. By axis, it is first reached at 5.95 eV across c and 6.28 eV along c.", "Up to 13 eV, the mean ε₂, smoothed by 0.1 eV, has peaks of 3.7 at 9.1 eV and 3.9 at 11.7 eV.", "Spin–orbit coupling, which is left out, narrows the least direct gap by 0.16 eV, and may move the onsets by as much."]}, "run_times": {"this_property": ["HSE06 single point with band energies (10 atoms, 25 k-points, bands at 3 k-points): 19 s on 16 vCPUs (Intel Xeon).", "r²SCAN+rVV10 single point with independent-particle optics (10 atoms, 64 k-points, 95 bands, k·p interpolation between the k-points): 70 s on 4 vCPUs (Intel Xeon).", "r²SCAN+rVV10 single point with independent-particle optics (10 atoms, 64 k-points, 1 k-point for the optics, 30 empty bands): 28 s on 4 vCPUs (Intel Xeon).", "Together these used 12 vCPU-minutes."]}}